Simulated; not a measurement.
{"material": "amorphous SiO₂/largely crystalline HfO₂ with an oxide layer of 75% Ce and 25% V", "family": "dipole layers between amorphous silica and largely crystalline hafnia", "design": {"dopant": "V", "codopant": "Ce", "share": 75}, "added_cations_1e14_per_cm2": {"Ce": 5.44, "V": 1.81}, "method": "Learned potentials made this structure. NEP89 quenched the two films, and PET-MAD relaxed them, and then, with every mass set to 25 u, melted the middle of the stack at 5000 K, held it at 3200 K for 4.5 ps, cooled it to 1400 K in 9 ps and then to 100 K, and relaxed it. r²SCAN at 500 eV (PAW, Γ point, dipole correction) then relaxed it for up to 12 steps, towards 0.12 eV/Å. Atoms tagged 0 stayed where the potentials put them, and those tagged 2 moved as one body. The undoped stacks' and crystalline oxides' values were calculated beforehand in the DFT code, with the same PAW files. A threshold shift is the vacuum step of a blank, which is the same stack with a layer of HfO₂, less this stack's.", "check_against_measurements": "This method missed its check: for six elements, differences between mean shifts were 0.32 V off, where 0.25 was allowed and predicting no change gives 0.44. That supports a large change's direction, and not its size. The other quantities are unchecked. No measured shift was compared for Ce. No measured shift was compared for V.", "limits": "There is no silicon channel, gate metal or fixed charge, and the layer was put at the interface by hand. The potentials have no explicit long-range electrostatics. PET-MAD's energies favour large dipoles more than r²SCAN's do, so it probably exaggerates differences between layers. The slab's free faces can set its gap. The melt's height is fixed by an assumed volume for each oxide, which the added thickness mostly repeats.", "note": "This is one small glass. Its step scatters from glass to glass by 0.6 to 1.2 V, depending on the layer, so only the mean of many is a prediction. A state's shares are as the DFT code divides it among the atoms, and another division would give other shares.", "zero_of_the_shifts": "The blank only adds HfO₂ to HfO₂, which should shift nothing, yet its vacuum step lies 0.26 ± 0.05 V from that of the stack with no layer, for an unknown cause. So the zero of these shifts is unsure by about that much, and those from the blank were mostly more negative than the measured ones.", "threshold_shift_of_all_cells_V": {"mean": -0.461, "standard_error": 0.061, "cells": 122, "mean_from_the_stack_with_no_layer": -0.198}, "r2SCAN": {"vacuum_step_hafnia_less_silica_eV": -0.488, "slab_gap_eV": 1.066, "highest_filled_state_shares": {"O": 0.95, "Si": 0.0, "Hf": 0.04, "Ce": 0.0, "V": 0.0}, "lowest_empty_state_shares": {"O": 0.04, "Si": 0.0, "Hf": 0.0, "Ce": 0.96, "V": 0.0}, "threshold_shift_V": -1.189, "largest_force_left_eV_per_angstrom": 0.062, "dopants": {"Ce": {"effective_coordination_number": 4.84, "oxygen_bond_angstrom": 2.242, "share_of_its_oxygens_on_Si": 0.3, "share_of_its_oxygens_on_Hf": 0.56}, "V": {"effective_coordination_number": 3.8, "oxygen_bond_angstrom": 1.701, "share_of_its_oxygens_on_Si": 0.12, "share_of_its_oxygens_on_Hf": 0.38}}, "Si_O_Si_bridges": 43, "oxygens_on_one_Si": 10, "O_O_bonds": 0}, "structure_from_the_learned_potentials": {"cell_angstrom": [10.5, 10.5, 30.0], "elements": "O O O O Si O O Si Si Si O O Si O O O O Si Si O O O O O Si Si O Si O O O O O Si Si Si O Si Si Si Si O O O O O O Si O O O O O O O O O O Si Si Si O O Si O O Si O O O Si O O O Hf O O Hf O O O Hf O O Hf O Hf Hf O O O O Hf Hf Hf O O O Hf Hf O O O O O O O Hf Hf Hf Hf O O Hf Hf O O O O Hf O O Hf Hf O Hf O Hf O O O Hf O O O O O O Hf O O O O O O Ce O Ce O Ce Ce V O O O O Ce Ce V O O O O O O O O O O", "tags": "0100101111100111011011101001101010000000011100100110101000010000011011102121121212222122211211122112222222111111122211111211211212121212222212111111111111111111111111111", "positions_angstrom": [[6.782, 2.084, 7.642], [8.046, 7.917, 11.259], [2.41, 1.189, 8.439], [6.141, 0.869, 5.402], [0.069, 5.894, 12.414], [6.708, 7.78, 6.67], [3.917, 5.397, 13.208], [9.315, 2.286, 11.24], [9.653, 5.111, 9.795], [6.133, 2.968, 15.383], [0.874, 7.062, 13.223], [4.824, 8.987, 5.523], [7.979, 6.825, 7.089], [5.807, 3.93, 11.999], [0.375, 4.482, 19.979], [0.098, 6.008, 10.788], [10.348, 5.186, 8.324], [2.839, 2.058, 9.811], [7.658, 7.236, 9.807], [9.706, 1.882, 8.044], [1.662, 2.634, 10.778], [0.481, 0.128, 16.687], [8.118, 5.653, 9.966], [5.014, 4.557, 7.839], [5.135, 0.669, 11.154], [10.426, 5.354, 6.708], [1.465, 5.712, 6.257], [1.26, 2.954, 12.351], [2.37, 9.101, 9.36], [2.702, 5.34, 8.534], [9.603, 3.59, 10.329], [10.083, 3.88, 6.152], [7.8, 2.298, 11.712], [9.359, 0.531, 8.879], [7.016, 2.098, 6.029], [4.957, 0.007, 6.13], [5.346, 5.989, 5.58], [6.513, 0.741, 8.499], [1.21, 9.049, 8.162], [5.143, 7.518, 6.19], [9.977, 2.309, 6.498], [6.099, 7.535, 9.478], [10.314, 2.234, 12.502], [0.909, 9.478, 18.828], [9.336, 6.486, 6.213], [7.905, 10.429, 8.518], [3.598, 0.94, 10.729], [2.366, 6.455, 7.407], [0.948, 1.643, 6.163], [9.0, 6.057, 12.849], [6.066, 1.212, 9.953], [7.331, 5.355, 7.278], [4.011, 0.792, 18.626], [8.602, 1.874, 5.689], [3.824, 3.325, 9.594], [1.222, 7.476, 7.953], [6.362, 3.542, 5.629], [3.753, 7.246, 7.053], [2.174, 0.802, 6.843], [5.108, 5.371, 12.143], [5.979, 4.816, 6.559], [10.334, 9.829, 8.438], [5.356, 10.391, 7.728], [4.13, 4.898, 9.155], [1.809, 9.721, 6.815], [4.502, 5.697, 10.542], [6.562, 2.664, 12.63], [3.577, 0.885, 6.023], [9.519, 0.911, 10.415], [2.559, 2.144, 16.098], [7.76, 7.146, 12.707], [8.545, 7.534, 8.408], [7.624, 5.541, 22.771], [4.576, 9.574, 14.698], [2.372, 6.66, 23.068], [2.277, 6.748, 20.835], [1.799, 9.532, 14.038], [9.374, 1.409, 23.069], [3.644, 7.715, 18.219], [7.622, 8.068, 22.579], [2.825, 9.187, 20.524], [4.122, 4.077, 24.168], [4.114, 2.82, 22.585], [5.872, 8.033, 24.531], [2.372, 1.412, 23.069], [9.412, 6.905, 20.957], [5.874, 6.659, 23.063], [4.121, 9.326, 24.166], [2.375, 5.226, 24.598], [5.945, 6.871, 20.981], [3.294, 8.016, 12.283], [0.619, 8.067, 22.582], [5.931, 0.827, 17.93], [9.531, 10.49, 18.58], [4.046, 0.246, 20.552], [5.875, 5.225, 24.592], [0.62, 2.818, 22.587], [9.19, 9.302, 20.163], [7.658, 8.024, 16.108], [5.873, 1.41, 23.068], [9.373, 2.782, 24.54], [2.37, 8.034, 24.537], [5.872, 10.474, 24.594], [2.373, 10.476, 24.596], [4.122, 0.295, 22.776], [7.622, 2.817, 22.584], [4.305, 5.5, 19.47], [7.428, 8.179, 20.406], [7.442, 2.457, 20.33], [9.281, 5.62, 19.368], [0.748, 8.133, 20.358], [5.59, 9.247, 20.076], [2.261, 3.039, 18.825], [0.622, 9.322, 24.166], [7.623, 9.322, 24.165], [9.373, 10.472, 24.596], [7.795, 4.367, 19.915], [2.908, 7.414, 15.221], [5.821, 1.374, 20.976], [4.438, 8.369, 16.481], [7.737, 0.93, 18.848], [7.623, 0.292, 22.778], [0.76, 2.597, 20.381], [4.129, 7.55, 20.228], [9.372, 8.031, 24.534], [2.073, 1.153, 17.691], [7.714, 6.983, 18.811], [7.624, 4.076, 24.164], [9.482, 7.005, 15.986], [9.372, 5.225, 24.594], [9.359, 1.824, 20.885], [0.623, 4.074, 24.171], [2.378, 1.409, 20.962], [5.872, 2.785, 24.536], [5.331, 9.592, 11.288], [0.623, 0.291, 22.776], [0.625, 5.54, 22.778], [2.371, 2.784, 24.541], [9.375, 6.658, 23.064], [4.114, 8.07, 22.582], [6.05, 2.824, 18.718], [4.122, 5.543, 22.777], [6.126, 9.474, 17.036], [5.884, 1.533, 16.114], [4.676, 3.146, 14.682], [5.98, 4.962, 18.141], [7.672, 8.014, 14.082], [2.969, 4.379, 14.982], [8.922, 9.24, 17.147], [3.545, 0.746, 14.648], [0.883, 8.631, 16.752], [10.042, 5.307, 16.147], [6.649, 4.134, 16.33], [7.133, 2.811, 14.121], [0.268, 1.594, 18.7], [9.246, 4.712, 17.542], [4.141, 8.282, 10.212], [2.355, 5.135, 18.574], [2.318, 7.999, 13.65], [9.714, 4.378, 14.904], [0.475, 6.921, 18.719], [6.288, 6.441, 12.452], [3.872, 4.774, 16.923], [2.366, 2.501, 13.416], [5.985, 6.979, 16.425], [1.303, 5.281, 16.408], [5.488, 1.408, 12.556], [2.931, 9.947, 16.662], [0.965, 4.546, 12.713]]}, "structure_after_r2SCAN": {"cell_angstrom": [10.5, 10.5, 30.0], "elements": "O O O O Si O O Si Si Si O O Si O O O O Si Si O O O O O Si Si O Si O O O O O Si Si Si O Si Si Si Si O O O O O O Si O O O O O O O O O O Si Si Si O O Si O O Si O O O Si O O O Hf O O Hf O O O Hf O O Hf O Hf Hf O O O O Hf Hf Hf O O O Hf Hf O O O O O O O Hf Hf Hf Hf O O Hf Hf O O O O Hf O O Hf Hf O Hf O Hf O O O Hf O O O O O O Hf O O O O O O Ce O Ce O Ce Ce V O O O O Ce Ce V O O O O O O O O O O", "tags": "0100101111100111011011101001101010000000011100100110101000010000011011102121121212222122211211122112222222111111122211111211211212121212222212111111111111111111111111111", "positions_angstrom": [[6.782, 2.084, 7.642], [8.036, 7.944, 11.234], [2.41, 1.189, 8.439], [6.141, 0.869, 5.402], [0.04, 5.916, 12.35], [6.708, 7.78, 6.67], [3.911, 5.413, 13.098], [9.301, 2.288, 11.202], [9.628, 5.12, 9.776], [6.117, 2.967, 15.214], [0.848, 7.088, 13.148], [4.824, 8.987, 5.523], [7.979, 6.825, 7.089], [5.803, 3.928, 11.884], [0.296, 4.525, 19.706], [0.075, 6.05, 10.73], [10.348, 5.186, 8.324], [2.823, 2.07, 9.795], [7.661, 7.241, 9.798], [9.706, 1.882, 8.044], [1.603, 2.655, 10.688], [0.472, 0.169, 16.351], [8.092, 5.654, 9.946], [5.014, 4.557, 7.839], [5.096, 0.657, 11.116], [10.426, 5.354, 6.708], [1.465, 5.712, 6.257], [1.223, 2.987, 12.257], [2.365, 9.128, 9.344], [2.702, 5.34, 8.534], [9.586, 3.602, 10.309], [10.083, 3.88, 6.152], [7.766, 2.267, 11.585], [9.359, 0.531, 8.879], [7.016, 2.098, 6.029], [4.957, 0.007, 6.13], [5.346, 5.989, 5.58], [6.513, 0.741, 8.499], [1.21, 9.049, 8.162], [5.143, 7.518, 6.19], [9.977, 2.309, 6.498], [6.111, 7.54, 9.429], [10.289, 2.264, 12.471], [0.861, 9.564, 18.544], [9.336, 6.486, 6.213], [7.905, 10.429, 8.518], [3.555, 0.962, 10.748], [2.366, 6.455, 7.407], [0.948, 1.643, 6.163], [8.979, 6.064, 12.787], [6.008, 1.224, 9.921], [7.331, 5.355, 7.278], [3.937, 0.821, 18.366], [8.602, 1.874, 5.689], [3.817, 3.332, 9.599], [1.222, 7.476, 7.953], [6.362, 3.542, 5.629], [3.753, 7.246, 7.053], [2.174, 0.802, 6.843], [5.128, 5.375, 12.074], [5.979, 4.816, 6.559], [10.334, 9.829, 8.438], [5.356, 10.391, 7.728], [4.13, 4.898, 9.155], [1.809, 9.721, 6.815], [4.525, 5.728, 10.495], [6.553, 2.662, 12.522], [3.577, 0.885, 6.023], [9.549, 0.902, 10.409], [2.576, 2.172, 15.89], [7.747, 7.164, 12.683], [8.545, 7.534, 8.408], [7.541, 5.519, 22.431], [4.546, 9.537, 14.45], [2.289, 6.638, 22.728], [2.18, 6.735, 20.504], [1.782, 9.558, 13.819], [9.291, 1.386, 22.729], [3.567, 7.69, 17.966], [7.539, 8.045, 22.239], [2.728, 9.168, 20.235], [4.039, 4.054, 23.828], [4.031, 2.797, 22.245], [5.79, 8.01, 24.191], [2.289, 1.389, 22.729], [9.272, 6.908, 20.618], [5.792, 6.636, 22.723], [4.039, 9.303, 23.826], [2.292, 5.204, 24.258], [5.919, 6.841, 20.603], [3.279, 7.96, 12.104], [0.536, 8.044, 22.242], [5.865, 0.827, 17.719], [9.475, 10.56, 18.375], [3.962, 0.228, 20.266], [5.793, 5.202, 24.251], [0.538, 2.795, 22.247], [9.144, 9.318, 19.91], [7.608, 7.957, 16.121], [5.791, 1.387, 22.728], [9.29, 2.759, 24.199], [2.287, 8.011, 24.197], [5.79, 10.451, 24.254], [2.291, 10.453, 24.255], [4.039, 0.272, 22.436], [7.539, 2.794, 22.244], [4.181, 5.491, 19.264], [7.37, 8.174, 20.084], [7.369, 2.485, 20.035], [9.218, 5.63, 19.048], [0.69, 8.182, 20.05], [5.519, 9.241, 19.779], [2.195, 3.082, 18.587], [0.54, 9.3, 23.826], [7.54, 9.299, 23.824], [9.291, 10.449, 24.256], [7.726, 4.404, 19.597], [2.848, 7.423, 15.051], [5.753, 1.345, 20.635], [4.399, 8.374, 16.249], [7.672, 0.946, 18.582], [7.541, 0.27, 22.437], [0.692, 2.624, 20.075], [4.054, 7.543, 19.953], [9.289, 8.008, 24.194], [2.035, 1.174, 17.454], [7.694, 7.052, 18.362], [7.542, 4.053, 23.824], [9.436, 6.952, 15.832], [9.289, 5.202, 24.253], [9.294, 1.802, 20.532], [0.541, 4.051, 23.831], [2.277, 1.374, 20.622], [5.789, 2.762, 24.196], [5.297, 9.583, 11.222], [0.541, 0.268, 22.436], [0.542, 5.517, 22.438], [2.289, 2.761, 24.201], [9.292, 6.636, 22.724], [4.031, 8.047, 22.242], [5.975, 2.834, 18.464], [4.039, 5.521, 22.436], [6.092, 9.449, 16.858], [5.868, 1.512, 15.904], [4.678, 3.14, 14.486], [5.844, 4.989, 17.925], [7.637, 8.0, 14.061], [2.945, 4.368, 14.813], [8.94, 9.271, 16.948], [3.541, 0.754, 14.449], [0.763, 8.692, 16.473], [10.022, 5.264, 15.918], [6.609, 4.154, 16.142], [7.164, 2.823, 13.989], [0.213, 1.65, 18.373], [9.278, 4.592, 17.293], [4.145, 8.257, 10.122], [2.237, 5.198, 18.367], [2.311, 8.02, 13.491], [9.729, 4.329, 14.666], [0.402, 6.977, 18.423], [6.296, 6.438, 12.391], [3.833, 4.776, 16.728], [2.363, 2.52, 13.269], [5.862, 6.947, 16.244], [1.278, 5.29, 16.181], [5.481, 1.401, 12.501], [2.926, 9.985, 16.414], [0.962, 4.578, 12.614]]}, "run_times": ["melt and quench of 2 cells with the learned potential PET-MAD, 64 runs (169 atoms): 2,076 to 7,426 s each on 4 vCPUs (AMD EPYC, Intel Xeon).", "r²SCAN relaxation, 126 runs (169 atoms): 527 to 4,284 s each on 16 vCPUs (AMD EPYC, Intel Xeon).", "HSE06 single point, 4 runs (169 atoms): 1,064 to 1,341 s each on 16 vCPUs (AMD EPYC, Intel Xeon).", "r²SCAN relaxation, with no result as it passed its time limit: 21,604 s on 16 vCPUs (Intel Xeon)."]}